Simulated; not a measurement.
{"formula": "Tl2SrMgCl6", "space_group": "R-3", "property": "relaxed structure and formation energy", "method": {"name": "r²SCAN+rVV10", "program": "our DFT code"}, "notes": ["A learned potential took the relaxation's first steps, and DFT finished it. No distortion of lower symmetry was looked for, except any that an order of spins or orbitals brings, so the crystal may be unstable against one.", "The values with spin–orbit coupling rest on a further run, with no atom moved. All the others leave it out. In our tests on six compounds, our DFT code and VASP differed by 0.01 eV per atom on average in the coupling's effect on the formation energy.", "The hull is built from a list of measured and predicted phases of these elements, in the same method. Most of those were relaxed by a learned potential and then loosely by DFT, which in a few left the potential's cell as it was.", "Without spin–orbit coupling, which lowers free atoms of Tl, Pb, Bi and Po, the cohesive energy is too high.", "Our list of phases has no other structure of this formula, so none was compared.", "Without spin–orbit coupling, the gap in r²SCAN+rVV10 of a halide of Tl or Pb is typically about 10% too narrow.", "With spin–orbit coupling a gap in r²SCAN+rVV10 is usually too narrow, so it needn't be nearer the real one than the gap without."], "values": {"formation_energy_eV_per_atom": -2.009, "energy_above_hull_meV_per_atom": 42, "cohesive_energy_eV_per_atom": 3.64, "band_gap_eV": 4.63, "gap_is_direct": false, "least_direct_gap_eV": 4.65, "density_g_per_cm3": 4.34, "volume_Å3_per_atom": 28.08, "magnetic_order": "none", "formation_energy_with_spin_orbit_eV_per_atom": -1.971, "band_gap_with_spin_orbit_eV": 4.3, "least_direct_gap_with_spin_orbit_eV": 4.32, "dimensions_of_bonding": 3, "is_polar": false, "nearest_neighbours_Å": {"Mg–Cl": 2.49, "Sr–Cl": 2.84, "Tl–Cl": 3.19}, "neighbours": {"Tl": "6 Cl (3 at 3.19 and 3 at 3.34 Å) [3 more Cl at 3.96 Å]", "Sr": "6 Cl at 2.84 Å [SrCl₆ octahedron, angles 84 to 96°]", "Mg": "6 Cl at 2.49 Å [MgCl₆ octahedron]", "Cl": "1 Mg at 2.49 Å, 1 Sr at 2.84 Å and 2 Tl at 3.19 and 3.34 Å"}, "lowest_mixture_of_other_formulas": [{"formula": "TlMgCl3", "space_group": "Pnma", "share_of_atoms": 0.5, "formation_energy_eV_per_atom": -1.85, "structure_is_from": "OQMD"}, {"formula": "TlSr2Cl5", "space_group": "P2_1/c", "share_of_atoms": 0.4, "formation_energy_eV_per_atom": -2.512, "structure_is_from": "the Materials Project"}, {"formula": "TlCl", "space_group": "Pm-3m", "share_of_atoms": 0.1, "formation_energy_eV_per_atom": -1.214, "structure_is_from": "the Materials Project"}], "energy_above_that_mixture_meV_per_atom": 42}, "structure": {"cell": {"a": 7.505, "c": 17.266}, "sites": [["Tl", "6c", 0, 0, 0.2644], ["Sr", "3a", 0, 0, 0], ["Mg", "3b", 0, 0, 0.5], ["Cl", "18f", 0.032, 0.4393, 0.2493]], "relaxed_in": "r²SCAN+rVV10", "before_relaxation": {"source": "a calculated one from the Alexandria database", "space_group": "R-3", "cell": {"a": 7.604, "c": 17.856}, "sites": [["Tl", "6c", 0, 0, 0.2714], ["Sr", "3a", 0, 0, 0], ["Mg", "3b", 0, 0, 0.5], ["Cl", "18f", 0.031, 0.4411, 0.2487]]}}, "notes_on_the_results": {"notes": ["Through its 6 Cl, Tl shares a face with 1 Mg, edges with 3 Tl and 3 Sr, and corners with 3 Mg. Through its 6 Cl, Sr shares edges with 6 Tl, and corners with 6 Mg. Through its 6 Cl, Mg shares faces with 2 Tl, and corners with 6 Tl and 6 Sr.", "The formation energy is relative to hcp Tl, fcc Sr (ferromagnetic in r²SCAN+rVV10, unlike the real metal; the moments lower that metal by about 8 meV per Sr atom), hcp Mg and Cl₂ molecules.", "No moments survive from a start with parallel spins.", "The band gap is indirect, from a point near k = (0, 0, 1.33) to the zone-boundary point k = (0, 0, 1.5). At their nearest, the two edges' k-points lie 0.06 Å⁻¹ apart. The least direct gap lies at the zone-boundary point k = (0, 0, 1.5). Here k is in the reciprocal axes of the conventional cell."], "on_the_method": {"known_error": "On compounds with a large volume per atom in our tests, it missed measured formation enthalpies by 0.06 eV per atom and volumes by 1.7% on average. Its competing phases and elements may have used any of our builds. Put on one zero, their energies agreed within 0.13 meV per atom in nine of ten, but about one magnetic run in fifty ended in another state."}}, "run_times": {"relaxation_and_ground_state": ["The learned potential PET-MAD, first guess at the structure, which DFT may not use (10 atoms): 9 s on 4 vCPUs (Intel Xeon).", "Our DFT code, r²SCAN+rVV10 single point, 2 runs (10 atoms): 8 s (3×3×3 k-mesh) and 14 s (50 k-points, spin-polarised) on 4 vCPUs (Intel Xeon).", "Our DFT code, r²SCAN+rVV10 relaxation, 2 runs (10 atoms): 6 s (5×5×5 k-mesh, 2 steps) and 13 s (50 k-points, 6 steps) on 16 vCPUs (Intel Xeon).", "Our DFT code, r²SCAN+rVV10 single point with band energies, 2 runs (10 atoms, 50 k-points): 8 s (bands at 18 k-points) and 12 s (bands at 41 k-points) on 4 vCPUs (Intel Xeon).", "Our DFT code, r²SCAN+rVV10+SOC single point with band energies, 2 runs (10 atoms, 3×3×3 k-mesh): 7 s (bands at 8 k-points) and 10 s (with a search for the band edges over many further k-points) on 16 vCPUs (Intel Xeon).", "Together these used 13 vCPU-minutes."]}}